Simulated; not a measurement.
{"formula": "Ba8Sn4S15", "space_group": "Pca2_1", "property": "a calculation that gave no result", "of": "relaxed structure and ground state", "method": {"name": "vdW-DF2", "program": "VASP 6.6.1", "in_general": "The crystal is relaxed with density functional theory in VASP, a plane-wave PAW code, using vdW-DF2, a nonlocal van der Waals functional, with spin. DFT starts from a learned potential's guess (PET-MAD or PET-OMat) where that lies near the starting structure, and from the starting structure too where the guess goes far. A few collinear magnetic orders are tried wherever a moment survives, and the relaxation keeps the starting symmetry unless such an order lowers it. All this is at 0 K, for perfectly ordered crystals, without zero-point energy, spin–orbit coupling or a Hubbard U. VASP gives the energies, forces and stresses, and our own optimiser moves the atoms and the cell, with the stress corrected for the finite cutoff."}, "notes": ["Its times may leave out other runs that it had begun."], "structure": {"relaxed_in": null, "starting_structure": "a measured one from the Crystallography Open Database", "before_relaxation": {"space_group": "Pca2_1", "cell": {"a": 28.715, "b": 8.508, "c": 25.367}, "sites": [["Ba", "4a", 0.0126, 0.155, 0], ["Ba", "4a", 0.0182, 0.5545, 0.1428], ["Ba", "4a", 0.0201, 0.0617, 0.3128], ["Ba", "4a", 0.0239, 0.3533, 0.4631], ["Ba", "4a", 0.1069, 0.7438, 0.3759], ["Ba", "4a", 0.1172, 0.7947, 0.7213], ["Ba", "4a", 0.1237, 0.4208, 0.9069], ["Ba", "4a", 0.1281, 0.292, 0.7212], ["Ba", "4a", 0.1313, 0.9082, 0.1941], ["Ba", "4a", 0.1314, 0.9448, 0.5412], ["Ba", "4a", 0.1374, 0.394, 0.2546], ["Ba", "4a", 0.1377, 0.7536, 0.0368], ["Ba", "4a", 0.2237, 0.5648, 0.4554], ["Ba", "4a", 0.225, 0.084, 0.9904], ["Ba", "4a", 0.242, 0.4481, 0.1246], ["Ba", "4a", 0.248, 0.9487, 0.3218], ["Sn", "4a", 0.0038, 0.0591, 0.1528], ["Sn", "4a", 0.0069, 0.5638, 0.306], ["Sn", "4a", 0.1179, 0.3267, 0.0725], ["Sn", "4a", 0.122, 0.9118, 0.8902], ["Sn", "4a", 0.1266, 0.4293, 0.5622], ["Sn", "4a", 0.1437, 0.1656, 0.403], ["Sn", "4a", 0.2374, 0.4333, 0.8101], ["Sn", "4a", 0.2435, 0.9207, 0.6379], ["S", "4a", 0.019, 0.2703, 0.8754], ["S", "4a", 0.0418, 0.0651, 0.7185], ["S", "4a", 0.0433, 0.7652, 0.6038], ["S", "4a", 0.0449, 0.5318, 0.7425], ["S", "4a", 0.049, 0.8962, 0.0959], ["S", "4a", 0.0572, 0.7427, 0.8804], ["S", "4a", 0.0585, 0.493, 0.0175], ["S", "4a", 0.0601, 0.207, 0.201], ["S", "4a", 0.0618, 0.3917, 0.348], ["S", "4a", 0.0639, 0.257, 0.5784], ["S", "4a", 0.0655, 0.0273, 0.4373], ["S", "4a", 0.0646, 0.71, 0.2578], ["S", "4a", 0.1063, 0.6027, 0.4906], ["S", "4a", 0.114, 0.0793, 0.9661], ["S", "4a", 0.1334, 0.5503, 0.1401], ["S", "4a", 0.1372, 0.0476, 0.3097], ["S", "4a", 0.143, 0.0451, 0.8121], ["S", "4a", 0.154, 0.5554, 0.6393], ["S", "4a", 0.1642, 0.5537, 0.7987], ["S", "4a", 0.1698, 0.037, 0.6505], ["S", "4a", 0.1839, 0.4257, 0.015], ["S", "4a", 0.1883, 0.7699, 0.9224], ["S", "4a", 0.1893, 0.9266, 0.4327], ["S", "4a", 0.1919, 0.2851, 0.5299], ["S", "4a", 0.1932, 0.0919, 0.1142], ["S", "4a", 0.199, 0.6047, 0.3312], ["S", "4a", 0.2326, 0.2789, 0.8884], ["S", "4a", 0.235, 0.7611, 0.2101], ["S", "4a", 0.2425, 0.7746, 0.5566], ["S", "4a", 0.2443, 0.267, 0.2382]]}}, "notes_on_the_results": {"notes": ["It was stopped before it finished."]}, "run_times": {"this_calculation": ["The learned potential PET-MAD, first guess at the structure, which DFT may not use (216 atoms): 28 s on 4 vCPUs (Intel Xeon).", "VASP, vdW-DF2 single point (216 atoms, 2 k-points, spin-polarised, light settings): 4.7 h on 32 vCPUs (AMD EPYC).", "The learned potential PET-OMat, finite-difference Hessian to precondition DFT's relaxation (216 atoms): 3.2 min on 4 vCPUs (AMD EPYC).", "VASP, vdW-DF2 relaxation, unfinished (216 atoms, 2 k-points): 10 h on 32 vCPUs (AMD EPYC).", "Together these used 470 vCPU-hours."]}}